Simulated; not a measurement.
{"formula": "Pd9In2Sb", "space_group": "P4/mmm", "property": "orbital make-up of the electronic states", "method": {"name": "r²SCAN, with Löwdin's projections of the states", "program": "our DFT code", "known_error": "In our tests on 61 crystals, our DFT code and VASP agreed within 0.05 eV on a centre and 1 point on a share nine times in ten, but another choice of orbitals often changes a share by 10 to 60% of itself, and typically moves a centre by 0.1 eV, or by 0.3 for an early metal's d and 0.7 for a metal's p."}, "notes": ["Our DFT code projects the states on free atoms' orbitals, made orthogonal by Löwdin's method, and our own script averages over energy, so counts and shares are approximate.", "A shell's centre is the mean energy of the middle 80% of its filled states, over all its element's atoms, and its marks are the means around their 10% and 90% points. Its count includes its share of the bonds, so a formally empty shell has one too.", "Energies are from the Fermi level, and states are counted down to −12 eV, or −17 for In 5s, In 5p, Sb 5s and Sb 5p. A shell may have gaps between its marks, so its centre is a mean and needn't be a level. Weight in a distant band can pull a mark far out, and the centre too.", "Densities of states are of both spins, and are converged to about 5%, except beside narrow peaks and in dips. Those at the Fermi level are averaged over about 0.1 eV, so beside a steep edge they take in its tail.", "The rest of the states lies in shells that aren't named, such as most elements' outer s, or in no orbital, as between the atoms. Most metals' empty p shells aren't projected on, so their neighbours' counts and shares take in part of that weight.", "These states are calculated without spin–orbit coupling, which would split In 5p and Sb 5p."], "values": {"filled_shells": {"Pd 4d": {"electrons_per_atom": 9.4, "centre_eV": -2.55, "lower_mark_eV": -4.5, "upper_mark_eV": -0.8}, "In 5s": {"electrons_per_atom": 1.1, "centre_eV": -5.84, "lower_mark_eV": -7.7, "upper_mark_eV": -0.6}, "In 5p": {"electrons_per_atom": 1.9, "centre_eV": -3.58, "lower_mark_eV": -5.7, "upper_mark_eV": -1.2}, "Sb 5s": {"electrons_per_atom": 1.6, "centre_eV": -9.69, "lower_mark_eV": -11.4, "upper_mark_eV": -1.2}, "Sb 5p": {"electrons_per_atom": 3.0, "centre_eV": -4.83, "lower_mark_eV": -6.3, "upper_mark_eV": -1.5}}, "states_at_the_fermi_level_per_eV_per_atom": 0.53, "mean_states_per_eV_per_atom_in_ranges_from_the_fermi_level": {"−1.5 to 0 eV": 1.27, "−0.3 to 0 eV": 0.86, "0 to 0.3 eV": 0.27, "0 to 1.5 eV": 0.31}, "shares_at_the_fermi_level_percent": {"Pd 4d": 73, "In 5p": 6, "In 5s": 5, "Sb 5p": 5, "the rest": 11}, "states_at_the_fermi_level_per_eV_per_atom_of_its_element": {"Pd 4d": 0.51, "In 5s": 0.16, "In 5p": 0.19, "Sb 5s": 0.027, "Sb 5p": 0.31}}, "structure": {"cell": {"a": 3.994, "c": 12.069}, "sites": [["Pd", "1a", 0, 0, 0], ["Pd", "2e", 0, 0.5, 0.5], ["Pd", "2g", 0, 0, 0.3312], ["Pd", "4i", 0, 0.5, 0.1653], ["In", "2h", 0.5, 0.5, 0.3357], ["Sb", "1c", 0.5, 0.5, 0]], "relaxed_in": "r²SCAN", "starting_structure": "a calculated one from the Alexandria database"}, "ground_state": {"method": "r²SCAN", "program": "our DFT code", "energy_above_hull_meV_per_atom": 15, "magnetic_order": "none"}, "notes_on_the_results": {"notes": ["Within 1.5 eV of the Fermi level the density of states, per eV and atom and averaged over about 0.1 eV, is highest (2.37) at the lower end of that range. Within 1.5 eV of the Fermi level it is lowest (0.14) at +0.35 eV."]}, "run_times": {"this_property": ["Our DFT code, r²SCAN single point with density of states (12 atoms, 243 k-points, 1,734-point k-mesh for the density of states): 26 s on 16 vCPUs (AMD EPYC)."]}}